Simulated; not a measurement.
{"formula": "Mn7Fe3", "space_group": "P2_1", "property": "Bader charges", "method": {"name": "r²SCAN, with Bader's analysis of the density", "program": "our DFT code", "known_error": "In our tests on over 100 crystals, our DFT code's and VASP's mean charges of an element differed by 0.01 e in the median, and by about 0.3 e at most, in perchlorates, where our DFT code's match a calculation with all the electrons."}, "notes": ["Sites are numbered by element in the order of the structure's list, and are given only where an element's atoms differ by 0.05 e or more.", "A Bader charge is not an oxidation state: in a salt it's usually smaller, and in an alloy it also counts how the atoms share the space.", "Our own script averages the atoms' charges, and gives any maximum of the density on a bond between two like atoms of a non-metal or metalloid to those atoms.", "Electrons between the atoms, as in an electride, count as an atom's unless the density has a maximum there.", "The remaining notes are on the crystal's structure and ground state.", "r²SCAN puts the magnetic metals Cr, Fe and Co too low in energy beside many of their compounds, so one that has been made can seem unstable, most of all where that element is among its competing phases.", "r²SCAN can give a metal moments that are too large, or that the real one lacks, and can choose the wrong order.", "r²SCAN's large moments on Mn made several metals' volumes over 5% too large in our tests."], "caution": "The crystal's structure or ground state is in some doubt; see the notes after the results.", "values": {"mean_charges_e": {"Mn": 0.18, "Fe": -0.42}, "charges_of_unlike_sites_e": {"Mn1": 0.26, "Mn2": 0.2, "Mn3": -0.07, "Mn4": 0.23, "Mn5": 0.21, "Mn6": 0.21, "Mn7": 0.23, "Fe1": -0.46, "Fe2": -0.35, "Fe3": -0.46}, "mean_basin_volumes_Å3": {"Mn": 13.4, "Fe": 13.6}}, "structure": {"cell": {"a": 6.507, "b": 6.4, "c": 6.471, "beta": 90.65}, "sites": [["Mn", "2a", 0.0509, 0, 0.0388], ["Mn", "2a", 0.1386, 0.3269, 0.2901], ["Mn", "2a", 0.1781, 0.9374, 0.4391], ["Mn", "2a", 0.203, 0.5748, 0.6286], ["Mn", "2a", 0.2936, 0.6761, 0.117], ["Mn", "2a", 0.3872, 0.9227, 0.7928], ["Mn", "2a", 0.4507, 0.2496, 0.5529], ["Fe", "2a", 0.0622, 0.1892, 0.6824], ["Fe", "2a", 0.3207, 0.312, 0.9333], ["Fe", "2a", 0.4343, 0.0612, 0.1834]], "relaxed_in": "r²SCAN", "starting_structure": "a calculated one from the Alexandria database"}, "ground_state": {"method": "r²SCAN", "program": "our DFT code", "energy_above_hull_meV_per_atom": 94, "magnetic_order": "ferrimagnetic", "kind_of_order_is_decided_in_this_method": false}, "notes_on_the_results": {"notes": ["The remaining notes are on the crystal's structure and ground state.", "The magnetic order is undecided, since the lowest states are too close to rank with confidence."]}, "run_times": {"this_property": ["Our DFT code, r²SCAN single point with Bader charges (20 atoms, 320 k-points, spin-polarised): 4.0 min on 16 vCPUs (AMD EPYC)."]}}